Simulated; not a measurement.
{"formula": "Ti2GeSi", "space_group": "P2_1/m", "property": "surface energy and work function", "of": {"face": "(1 0 0)", "termination": "Ti, with Ge at 0.18 Å beneath it as cut"}, "method": {"name": "r²SCAN on a slab", "program": "dft", "known_error": "In our r²SCAN tests, work functions were 0.2 eV too low on average and up to 0.7 (37 faces of 16 crystals), and five elements' mean surface energies within 21% of measurement; compounds' are untested."}, "notes": ["The surface stress is rough: in our test on one face of a metal, it went from 0.8 to 1.9 N/m with the mesh and the thickness.", "The cut breaks 24.6 Ti–Ti (3.14 to 3.23 Å), 16.4 Ti–Ge (2.80 to 2.93 Å), 8.2 Ge–Ge (2.55 Å) and 8.2 Ti–Si (2.57 Å) bonds per nm², for the two new faces together.", "The slab is bare and stoichiometric. A learned potential (PET-OMat) chose its cut and starting positions, from which r²SCAN relaxed it. A reconstruction may have been missed, and no other thickness was tried."], "structure": {"cell": {"a": 5.04, "b": 3.675, "c": 6.623, "beta": 90.23}, "sites": [["Ti", "2e", 0.126, 0.25, 0.1672], ["Ti", "2e", 0.3637, 0.25, 0.6872], ["Ge", "2e", 0.8379, 0.25, 0.5505], ["Si", "2e", 0.6421, 0.25, 0.043]], "relaxed_in": "r²SCAN", "starting_structure": "an ordered model of a disordered alloy, made by putting other elements into a structure from the Materials Project or the Crystallography Open Database and relaxing it with the learned potential PET-OMat", "slab": {"atoms": 24, "thickness_A": 15.1, "surface_cell": {"a": 3.68, "b": 6.62, "gamma": 90.0}}}, "values": {"surface_energy_J_per_m2": 1.64, "work_function_eV": 3.93, "tensile_surface_stress_averaged_over_directions_N_per_m": 1.6, "outer_atoms_move_out_from_slab_middle_A": {"Ti": -0.22}}, "ground_state": {"method": "r²SCAN", "program": "dft", "energy_above_hull_meV_per_atom": 15, "magnetic_order": "none"}, "notes_on_the_results": {"notes": ["Another cut of this face gives 1.68 J/m²."]}, "run_times": {"this_property": ["The learned potential PET-OMat, first guess at the structure, which DFT may not use (8 atoms): 8 s on 4 vCPUs (AMD EPYC).", "The learned potential PET-OMat, screening and relaxations of candidate slabs, 3 runs (at most 112 atoms): from 24 s (1 face) to 3.0 min (15 faces) on 16 vCPUs, summing to 3.8 min.", "r²SCAN relaxation in a fixed cell, 4 runs (cell with vacuum, 5 steps): from 15 s (16 atoms, 80 k-points) to 49 s (40 atoms, 32 k-points) on 16 vCPUs (AMD EPYC), summing to 1.9 min.", "r²SCAN single point, 7 runs: from 13 s (8 atoms, 1,650 k-points) to 52 s (40 atoms, 66 k-points, cell with vacuum) on 16 vCPUs, summing to 2.7 min.", "Together these used 2.3 vCPU-hours.", "These runs were for 4 cuts of its faces together."]}}